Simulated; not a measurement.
{"formula": "Li2PbGeS4", "space_group": "I-42m", "property": "relaxed structure and ground state", "method": {"name": "PBE", "program": "dft", "in_general": "The crystal is relaxed with density functional theory in a plane-wave PAW code, using PBE, a GGA functional, with spin. DFT starts from a learned potential's guess (PET-MAD or PET-OMat) where that lies near the starting structure, and from the starting structure too where the guess goes far. A few collinear magnetic orders are tried wherever a moment survives, and the relaxation keeps the starting symmetry unless such an order lowers it. All this is at 0 K, for perfectly ordered crystals, without zero-point energy, spin–orbit coupling, a Hubbard U or long-range dispersion forces.", "caveats": ["Spin–orbit coupling, which is left out, may narrow this gap. In our tests on 186 insulators with lead, pooled over methods from PBE and r²SCAN to hybrids and G₀W₀, it took 0.3 eV off the gap in the median, and up to 1.4."]}, "values": {"volume_Å3_per_atom": 21.35, "density_g_per_cm3": 4.1, "formation_energy_eV_per_atom": -0.826, "band_gap_eV": 2.2, "least_direct_gap_eV": 2.27, "magnetic_order": "none"}, "structure": {"cell": {"a": 6.541, "c": 7.986}, "sites": [["Li", "4d", 0, 0.5, 0.25], ["Pb", "2a", 0, 0, 0], ["Ge", "2b", 0, 0, 0.5], ["S", "8i", 0.1979, 0.1979, 0.3384]], "relaxed_in": "PBE", "starting_structure": "a measured one from the Crystallography Open Database", "before_relaxation": {"space_group": "I-42m", "cell": {"a": 6.522, "c": 7.76}, "sites": [["Li", "4d", 0, 0.5, 0.25], ["Pb", "2a", 0, 0, 0], ["Ge", "2b", 0, 0, 0.5], ["S", "8i", 0.197, 0.197, 0.3376]]}}, "measured": ["Measured at an unlisted temperature: a = 6.522 Å and c = 7.760 Å (Aitken et al., Chemistry of Materials, 2001; COD 4002652). The relaxed volume is 3.5% larger. In the measured cell, the relaxed fractional coordinates put every atom within 0.01 Å of its measured place."], "notes_on_the_results": {"notes": ["Relaxed Li₂PbGeS₄: space group I-42m, 8 atoms in the primitive cell, 21.35 Å³ per atom, 4.10 g/cm³", "Neighbours: Li has 4 S at 2.47 Å [LiS₄, with angles of 95 and 147°]. Pb has 8 S (4 at 3.08 and 4 at 3.26 Å) [PbS₈ triangular dodecahedron]. Ge has 4 S at 2.24 Å [GeS₄ tetrahedron]. S has 1 Ge at 2.24 Å, 2 Li at 2.47 Å and 2 Pb at 3.08 and 3.26 Å. The shortest Li–Pb distance is 3.83 Å, Li–Ge 3.83 Å, Li–Li 3.99 Å and Pb–Ge 3.99 Å.", "Formation energy: −0.826 eV per atom, from bcc Li (space group Im-3m), fcc Pb (space group Fm-3m), Ge (space group Fd-3m) and orthorhombic S₈ (space group Fddd).", "Magnetism: no moments survive from a start with parallel spins.", "Band gap (PBE): 2.20 eV, indirect, from the zone-boundary point k = (0.5, 0, 0.5) to a point near k = (0.29, 0.29, 0.57). The least direct gap is 2.27 eV, at a point near k = (0.69, 0, 0.18). Spin–orbit coupling, which is left out, may narrow this gap. In our tests on 186 insulators with lead, pooled over methods from PBE and r²SCAN to hybrids and G₀W₀, it took 0.3 eV off the gap in the median, and up to 1.4. Here k is in the reciprocal axes of the conventional cell."]}, "run_times": {"this_calculation": ["The learned potential PET-MAD, first guess at the structure, which DFT may not use (8 atoms): 10 s on 4 vCPUs (Intel Xeon).", "PBE single point (8 atoms, 75 k-points, spin-polarised): 9 s on 4 vCPUs (Intel Xeon).", "PBE relaxation, 2 runs (8 atoms): 10 s (6×6×6 k-mesh, 3 steps) and 17 s (75 k-points, 6 steps) on 4 vCPUs.", "PBE single point with band energies, 3 runs (8 atoms, 75 k-points): from 5 s (bands at 60 k-points) to 9 s (bands at 38 k-points) on 4 vCPUs, summing to 20 s.", "Together these used 4.4 vCPU-minutes."]}}